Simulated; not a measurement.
{"formula": "InCl", "space_group": "Cmcm", "property": "Bader charges", "method": {"name": "r²SCAN+rVV10, with Bader's analysis of the density", "program": "our DFT code", "known_error": "In our tests on over 100 crystals, our DFT code's and VASP's mean charges of an element differed by 0.01 e in the median, and by about 0.3 e at most, in perchlorates, where our DFT code's match a calculation with all the electrons."}, "notes": ["A Bader charge is not an oxidation state: in a salt it's usually smaller, and in an alloy it also counts how the atoms share the space.", "Our own script averages the atoms' charges, and gives any maximum of the density on a bond between two like atoms of a non-metal or metalloid to those atoms.", "The remaining notes are on the crystal's structure and ground state.", "The gap of a halide in r²SCAN+rVV10 is typically 25 to 35% too narrow, by our tests."], "values": {"mean_charges_e": {"In": 0.75, "Cl": -0.75}, "mean_basin_volumes_Å3": {"In": 26.9, "Cl": 29.3}}, "structure": {"cell": {"a": 4.187, "b": 12.122, "c": 4.434}, "sites": [["In", "4c", 0, 0.1075, 0.25], ["Cl", "4c", 0, 0.3395, 0.25]], "relaxed_in": "r²SCAN+rVV10", "starting_structure": "a calculated one from the Materials Project"}, "ground_state": {"method": "r²SCAN+rVV10", "program": "our DFT code", "energy_above_hull_meV_per_atom": 7, "magnetic_order": "none"}, "run_times": {"this_property": ["Our DFT code, r²SCAN+rVV10 single point with Bader charges (4 atoms, 324 k-points): 8 s on 4 vCPUs (AMD EPYC)."]}}